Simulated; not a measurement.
{"formula": "C5H4N2O5Pb", "space_group": "P2_1/c", "property": "Bader charges", "method": {"name": "r²SCAN+rVV10, with Bader's analysis of the density", "program": "our DFT code", "known_error": "In our tests on over 100 crystals, our DFT code's and VASP's mean charges of an element differed by 0.01 e in the median, and by about 0.3 e at most, in perchlorates, where our DFT code's match a calculation with all the electrons."}, "notes": ["Sites are numbered by element in the order of the structure's list, and are given only where an element's atoms differ by 0.05 e or more.", "A Bader charge is not an oxidation state: in a salt it's usually smaller, and in an alloy it also counts how the atoms share the space.", "Our own script averages the atoms' charges, and gives any maximum of the density on a bond between two like atoms of a non-metal or metalloid to those atoms.", "The values leave out spin–orbit coupling.", "The remaining notes are on the crystal's structure and ground state.", "The gap in r²SCAN+rVV10 is typically 20 to 30% too narrow, by our tests."], "structure": {"cell": {"a": 6.974, "b": 15.581, "c": 6.724, "beta": 100.23}, "sites": [["Pb", "4e", 0.231, 0.0763, 0.4822], ["C", "4e", 0.2472, 0.2179, 0.1118], ["C", "4e", 0.3291, 0.6158, 0.1889], ["C", "4e", 0.3416, 0.6529, 0.6977], ["C", "4e", 0.3909, 0.7074, 0.2078], ["C", "4e", 0.4383, 0.2503, 0.2135], ["O", "4e", 0.0483, 0.057, 0.7926], ["O", "4e", 0.1316, 0.2278, 0.5138], ["O", "4e", 0.1567, 0.6019, 0.2107], ["O", "4e", 0.2097, 0.1394, 0.1232], ["O", "4e", 0.4466, 0.5588, 0.1512], ["N", "4e", 0.2545, 0.7294, 0.6557], ["N", "4e", 0.473, 0.163, 0.7205], ["H", "4e", 0.1028, 0.0885, 0.9178], ["H", "4e", 0.0998, -0.0016, 0.8082], ["H", "4e", 0.1094, 0.7405, 0.5934], ["H", "4e", 0.265, 0.5928, 0.6692]], "relaxed_in": "r²SCAN+rVV10", "starting_structure": "a measured one from the Crystallography Open Database"}, "values": {"mean_charges_e": {"Pb": 1.51, "C": 1.1, "O": -1.27, "N": -1.33, "H": 0.5}, "charges_of_unlike_sites_e": {"C1": 1.75, "C2": 1.78, "C3": 1.1, "C4": 0.41, "C5": 0.44, "H1": 0.64, "H2": 0.62, "H3": 0.55, "H4": 0.17}, "mean_basin_volumes_Å3": {"Pb": 21.6, "C": 6.8, "O": 16.3, "N": 13.8, "H": 2.9}}, "ground_state": {"method": "r²SCAN+rVV10", "program": "our DFT code", "energy_above_hull_meV_per_atom": 121, "magnetic_order": "none"}, "notes_on_the_results": {"notes": ["The basins leave out 2% of the cell, where the density is under 0.001 electrons per bohr³."]}, "run_times": {"this_property": ["Our DFT code, r²SCAN+rVV10 single point with Bader charges (68 atoms, 60 k-points): 50 s on 16 vCPUs (Intel Xeon)."]}}